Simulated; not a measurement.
{"formula": "Sr2FeCrAsO3", "space_group": "P4/nmm", "property": "electric field gradients and quadrupole couplings", "method": {"name": "r²SCAN", "program": "dft", "known_error": "In our tests on 74 crystals, none a known magnet or with a U, 83 quadrupole couplings lay typically 10% from the measured ones, but small ones can be far off, and in four salts with nearly degenerate d orbitals Fe's Mössbauer splittings were mostly 1.6 to 3 times too large."}, "notes": ["The gradients are for atoms at rest. Vzz is the tensor's principal value of largest size. A coupling is the size of eQVzz/h, for the isotope's tabulated quadrupole moment Q (Stone, IAEA, INDC(NDS)-0833, 2021). A site's number counts its element's sites in the structure's order.", "The gradients are those of the magnetic state, whose order, uneven filling of the orbitals or slight distortion can give a site a gradient or an asymmetry that the structure's symmetry forbids. Where it makes a site's atoms differ, the largest is given. An NQR line leaves out the hyperfine field of that order, which would split it.", "The remaining notes are on the crystal's structure and ground state.", "In square sheets of Fe in tetrahedra, r²SCAN gives moments that are too large, and often a gap. Real crystals with such sheets are mostly metals, with smaller moments or, as in FeSe and LiFeAs, no magnetic order.", "r²SCAN can choose the wrong magnetic order, or give one to a crystal that really has none."], "caution": "Some of these results are doubtful; see the notes after them.", "structure": {"origin_choice": 2, "cell": {"a": 3.931, "c": 15.805}, "sites": [["Sr", "2c", 0.25, 0.25, 0.1967], ["Sr", "2c", 0.25, 0.25, 0.415], ["Fe", "2a", 0.75, 0.25, 0], ["Cr", "2c", 0.25, 0.25, 0.6885], ["As", "2c", 0.25, 0.25, 0.9088], ["O", "2c", 0.25, 0.25, 0.5695], ["O", "4f", 0.75, 0.25, 0.2967]], "relaxed_in": "r²SCAN", "starting_structure": "a calculated one from the Materials Project"}, "values": {"sites": {"Sr1": {"Vzz_1e21_V_per_m2": -1.74, "asymmetry": 0.32, "isotope": "87Sr", "quadrupole_coupling_size_MHz": 12.9, "highest_NQR_line_MHz": 2.12}, "Sr2": {"Vzz_1e21_V_per_m2": -4.42, "asymmetry": 0.17, "isotope": "87Sr", "quadrupole_coupling_size_MHz": 32.6, "highest_NQR_line_MHz": 5.42}, "Fe": {"Vzz_1e21_V_per_m2": -1.95, "asymmetry": 0.03}, "Cr": {"Vzz_1e21_V_per_m2": 6.03, "asymmetry": 0.03, "isotope": "53Cr", "quadrupole_coupling_size_MHz": 21.9, "highest_NQR_line_MHz": 10.9}, "As": {"Vzz_1e21_V_per_m2": -0.66, "asymmetry": 0.3, "Vzz_axis": "at 47° to its shortest bond (to Fe)", "isotope": "75As", "quadrupole_coupling_size_MHz": 4.98, "highest_NQR_line_MHz": 2.53}, "O1": {"Vzz_1e21_V_per_m2": 4.59, "asymmetry": 0.02, "isotope": "17O", "quadrupole_coupling_size_MHz": 2.84, "highest_NQR_line_MHz": 0.852}, "O2": {"Vzz_1e21_V_per_m2": 5.05, "asymmetry": 0.91, "isotope": "17O", "quadrupole_coupling_size_MHz": 3.13, "highest_NQR_line_MHz": 0.84}}}, "ground_state": {"method": "r²SCAN", "program": "dft", "energy_above_hull_meV_per_atom": 0, "magnetic_order": "antiferromagnetic"}, "notes_on_the_results": {"notes": ["By Löwdin's projections, As's p orbital along the axis of Vzz holds 1.38 electrons, and the two across it 1.36 each on average. These counts move charge from anions to cations, so they compare only between sites with like neighbours, and to about 0.03 electron. In our tests an imbalance of under 0.2 electron followed the gradient poorly.", "Where the asymmetry is near 1, Vzz's sign and axis say little.", "The remaining notes are on the crystal's structure and ground state.", "In its magnetic order, a distortion strains the crystal by up to 0.5%, which is averaged out in the structure that is given."]}, "run_times": {"this_property": ["r²SCAN single point with electric field gradients (32 atoms, 100 k-points, spin-polarised): 1.8 min on 16 vCPUs (AMD EPYC).", "r²SCAN single point (32 atoms, 100 k-points, spin-polarised): 1.8 min on 16 vCPUs (AMD EPYC).", "Together these used 58 vCPU-minutes."]}}